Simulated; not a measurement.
{"formula": "YNbRh2Bi2", "space_group": "Pmn2_1", "property": "dielectric response", "method": {"name": "r²SCAN perturbation theory, at 0 K", "program": "dft", "known_error": "In our tests of r²SCAN on salts of Pb or Bi, without spin–orbit coupling, the static permittivity was typically 17% from the measured one and up to 68% (12 crystals), and the electronic permittivity was typically 26% too low where it was over 10 (6 crystals)."}, "notes": ["r²SCAN can greatly overstate the polar distortion of a salt of Pb or Bi, and the frequencies and the static permittivity may then be well off.", "The indices and the reflectance, at normal incidence, hold well below the gap and above the vibrations, and the polarisability is by Clausius and Mossotti's relation. A single permittivity is a mean over directions, and the single index and the reflectance follow from the mean electronic permittivity. The principal indices are listed lowest first, and the birefringence is their spread.", "Tensors have x along a and y in the plane of a and b, and a Born tensor is that of the atom at its site's listed position, with a row for each direction of the field. An element's sites are numbered in the structure's order.", "The listed frequencies are harmonic, at Γ and transverse, with each degenerate set given once. Stability away from Γ wasn't calculated.", "The static permittivity is for a cell that keeps its shape, so it leaves out any part from a piezoelectric strain."], "caution": "Some of these results are doubtful; see the notes after them.", "values": {"static_permittivity": 26.1, "electronic_permittivity": 19.3, "ionic_permittivity": 6.79, "refractive_index": 4.39, "principal_refractive_indices": [4.36, 4.39, 4.416], "birefringence": 0.056, "reflectance_below_the_gap": 0.395, "electronic_polarisability_Å3_per_formula_unit": 27.5, "static_permittivity_tensor": [[25.9, 0, 0], [0, 26.2, 0], [0, 0, 26.1]], "electronic_permittivity_tensor": [[19.3, 0, 0], [0, 19.0, 0], [0, 0, 19.5]], "born_charges_e": [{"site": "Y", "mean": 2.54, "tensor": [[2.33, 0, 0], [0, 2.94, -0.36], [0, 0.01, 2.36]]}, {"site": "Nb", "mean": 3.38, "tensor": [[3.71, 0, 0], [0, 2.93, 0.08], [0, -0.02, 3.49]]}, {"site": "Rh1", "mean": -4.91, "tensor": [[-4.92, 0, 0], [0, -4.64, 0.69], [0, 0.27, -5.18]]}, {"site": "Rh2", "mean": -3.97, "tensor": [[-4.04, 0, 0], [0, -4.11, -0.56], [0, -0.4, -3.77]]}, {"site": "Bi1", "mean": 1.16, "tensor": [[1.45, 0, 0], [0, 0.96, -0.12], [0, -0.31, 1.05]]}, {"site": "Bi2", "mean": 1.81, "tensor": [[1.47, 0, 0], [0, 1.92, -0.11], [0, 0.01, 2.05]]}], "infrared_active_frequencies_cm-1": [65, 74, 78, 79, 89, 105, 108, 123, 127, 133, 150, 157, 158, 162, 165, 167, 176, 177, 181, 184, 187, 190, 195, 204, 204, 228, 235], "permittivity_that_each_adds": [0.29, 0.01, 0.01, 0.03, 0.06, 0.0, 0.07, 0.08, 0.37, 0.0, 0.19, 0.02, 0.09, 0.54, 0.0, 0.0, 0.21, 1.02, 0.01, 0.27, 0.85, 0.06, 1.14, 0.01, 0.83, 0.05, 0.6], "other_optical_frequencies_cm-1": [66, 86, 135, 151, 178, 195], "highest_polar_longitudinal_frequency_cm-1": 248}, "structure": {"cell": {"a": 4.57, "b": 9.1, "c": 6.447}, "sites": [["Y", "2a", 0, 0.1251, 0], ["Nb", "2a", 0, 0.6208, 0.0246], ["Rh", "2a", 0, 0.3917, 0.2824], ["Rh", "2a", 0, 0.8485, 0.237], ["Bi", "2a", 0, 0.1264, 0.4957], ["Bi", "2a", 0, 0.6258, 0.535]], "relaxed_in": "r²SCAN", "starting_structure": "a calculated one from the Open Quantum Materials Database"}, "ground_state": {"method": "r²SCAN", "program": "dft", "energy_above_hull_meV_per_atom": 0, "magnetic_order": "none"}, "notes_on_the_results": {"notes": ["The k-mesh may be coarse for the vibrations. It wasn't refined further, since a small error in their forces would change the static permittivity by under 4%.", "The least direct gap is only 0.93 eV in r²SCAN, whose gaps are usually too narrow, and spin–orbit coupling is left out, so the electronic permittivity and the figures that follow from it may be far off.", "Of the 6.79 that the ions add to the mean permittivity, 1.14 comes from the vibration at 195 cm⁻¹ (kinetic energy 60% Rh and 31% Y), 1.02 from that at 177 cm⁻¹ (58% Rh, 22% Nb and 13% Bi) and 0.85 from that at 187 cm⁻¹ (45% Rh, 24% Nb, 17% Y and 14% Bi). The lowest vibration that adds 0.1 or more is at 65 cm⁻¹ (63% Bi, 18% Y and 16% Rh), and adds 0.29. The polar vibrations' mean frequency, weighted by what each adds and taken over inverse squares, is 154 cm⁻¹.", "The lowest optical vibration's kinetic energy is 63% Bi, 18% Y and 16% Rh, and the highest one's 49% Nb and 44% Rh.", "The remaining notes are on the crystal's structure and ground state.", "Spin–orbit coupling narrows the gap in r²SCAN little, if at all. In our tests on such compounds of Pb, Bi or Po, that gap was typically 20 to 30% narrower than HSE06's, which may itself be too wide."]}, "run_times": {"this_property": ["r²SCAN DFPT Γ-point phonons, permittivity and Born charges with their ground state (12 atoms, 96 k-points, further k-points of its own for the field's response): 3.1 min on 16 vCPUs (Intel Xeon)."]}}